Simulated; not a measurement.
{"formula": "TiTa5Nb4", "space_group": "C2/m", "property": "optical response and colour of a metal", "method": {"name": "r²SCAN", "program": "dft", "known_error": "In our tests on 21 metals, its reflectance near 633 nm missed the measured one by 4 percentage points in the median, but by 19 to 28 in copper, TiN and AuAl₂, and in an earlier test by 38 in VN."}, "notes": ["The spectrum is that of independent particles, without local fields or spin–orbit coupling. The free electrons' damping isn't calculated, but taken as 0.1 eV. The transitions between bands are smeared by 0.1 eV, and their lifetimes, which would smooth peaks and dips, are left out.", "A reflectance is a flat surface's at normal incidence, and the colour is that of its mirror reflection in daylight. They and ε are means over polarisations. The film is free-standing and has that mean ε, and the sunlight is AM1.5G. The sphere is far smaller than the wavelength, and a value for a range is a mean over photon energy. The dip is the lowest clear local minimum from 390 to 750 nm, and its place is only rough.", "The lowest plasmon is taken as the first energy at which ε₁ rises through zero with an ε₂ under 2, or under 5 if that zero is sharp. The strongest peak of energy loss can lie far higher. Over 8 eV ε₁ often grazes zero, so the plasmon can be many eV wide, and another zero could have counted. Its energy hasn't been tested against measurement."], "structure": {"cell": {"a": 13.646, "b": 4.652, "c": 5.712, "beta": 98.44}, "sites": [["Ti", "2a", 0, 0, 0], ["Ta", "2c", 0, 0, 0.5], ["Ta", "4i", 0.1995, 0, 0.8993], ["Ta", "4i", 0.4021, 0, 0.2913], ["Nb", "4i", 0.1995, 0, 0.3964], ["Nb", "4i", 0.3996, 0, 0.7954]], "relaxed_in": "r²SCAN", "starting_structure": "a calculated one from the Alexandria database"}, "values": {"unscreened_plasma_energy_of_free_electrons_eV": 5.73, "least_unscreened_plasma_energy_over_polarisations_eV": 5.52, "polarisation_of_plasmon_and_onset": "none, as they are those of the mean ε", "lowest_plasmon_eV": 21.16, "interband_onset_eV": null, "reflectance_percent": {"450 nm": 48, "550 nm": 43, "633 nm": 53, "650 nm": 57}, "permittivity_at_633_nm": {"ε1": -4.1, "ε2": 9.7}, "dip_in_reflectance": {"wavelength_nm": 550, "reflectance_percent": 43}, "interband_ε2": {"0.5 eV": 105, "0.75 eV": 30, "1 eV": 17, "1.25 eV": 14, "1.5 eV": 11, "2 eV": 9.5, "3 eV": 17, "5 eV": 20}, "plasmonic_quality_−ε1/ε2_at_633_nm": 0.42, "colour_CIELAB": {"L*": 73, "a*": 6, "b*": -3, "C*": 7}, "sunlight_absorbed_by_an_opaque_piece_percent": 31, "daylight_through_a_10_nm_film_percent": 35, "width_of_hyperbolic_range_eV": 0.0, "absorption_of_a_small_sphere_in_water_um2_per_um3": {"400 to 700 nm": 17, "700 to 1350 nm": 3.7}, "mean_interband_ε2_from_800_to_2500_nm": 26}, "ground_state": {"method": "r²SCAN", "program": "dft", "energy_above_hull_meV_per_atom": 25, "magnetic_order": "none"}, "notes_on_the_results": {"notes": ["The free electrons' plasma energy is 5.73 eV (5.9 along b, 5.8 at 46° from c and 5.5 at 38° from a). The mean ε₁ first rises through zero at 2.13 eV, but with an ε₂ of 11 that is too damped to count as a plasmon. The lowest zero that is sharp, or has little loss, is the plasmon at 21.16 eV.", "Up to 8 eV, the mean ε₂ of the transitions between bands has local peaks of 17 at 3.0 eV and 20 at 5.0 eV. It is already over 1 at 0.3 eV, the lowest energy that is looked at, so no onset is given. A clear window, in which it stays under 1 just above the plasmon, is looked for only where the plasmon lies under 5 eV.", "At 633 nm, depending on the polarisation, the reflectance runs from 52 to 54%, a contrast of 2 points.", "Between 0.5 and 5 eV, a small sphere of it in water absorbs with its most prominent peak at 1.98 eV, where its cross-section for each volume is 22 μm² per μm³ and ε is −3.9 + 9.4i for the polarisation that absorbs most. By 5 eV that cross-section has risen further, to 27. The sphere's plasmon needs ε₁ near −3.5 and a small ε₂.", "From 3.30 eV to 3.74 eV, ε₁ is negative for one polarisation and positive for another, and that is the widest of several such stretches. But to count as hyperbolic it has to be larger in size than ε₂ in both, and no such range is 0.05 eV wide. Within that stretch it comes nearest at 3.63 eV, where ε is −0.36 + 15i along b and 0.36 + 14i at 49° from a."]}, "run_times": {"this_property": ["r²SCAN single point with independent-particle optics (10 atoms, 384 k-points, 170 bands, k·p interpolation between the k-points): 74 s on 16 vCPUs (AMD EPYC)."]}}